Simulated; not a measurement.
{"material": "amorphous Si₁₉Ge₁₀Se₅₄Te₁₇", "family": "infrared chalcogenide glasses", "design": {"base": "Se", "second": "Te", "second_percent": 17, "third": "Si", "third_percent": 19, "fourth": "Ge", "fourth_percent": 10}, "nominal_atomic_percent": {"Ge": 10.0, "Se": 54.0, "Si": 19.0, "Te": 17.0}, "method": "One cell of this glass, which learned potentials quenched from the melt and DFT then relaxed. One cell's values scatter about the glass's. The melts were cooled under a load, which was chosen to bring six trial glasses near their measured densities. So fast a quench leaves more disorder than a real glass has, and the composition may really crystallise or unmix. VASP then calculated the cells in r²SCAN+rVV10 at one k-point, without spin. A cell counts as relaxed if no force is over 0.15 eV/Å. A learned potential proposes how the ions follow a strain or a field, and directions in which it slides are pinned. That can leave one cell's modulus a fifth too high. The moduli are Voigt's averages, an upper bound. Neighbours are counted within 0.4 Å of the sum of their covalent radii but not across four-membered rings, and their means are over the atoms. The mean bond length averages each kind of bond's median. The formation energy is from the elements' crystals and molecules, whose runs had their own cutoff and k-meshes, with no correction. The electrons' responses are plain r²SCAN's. The spectrum is of independent electrons on a finer mesh, with the empty bands raised by HSE06's shift. Tauc's line is fitted where α is 100,000 to 400,000 per cm. The index is at 1550 nm, from that spectrum alone. The index leaves out the defects' absorption, below the Tauc gap or under 0.25 eV in r²SCAN. A nearly gapless cell's index can be a fifth from the others'.", "check_against_measurements": {"summary": "Against measurements on chalcogenide films and glasses, this method's mean error, and its root-mean-square error in a change, were: density 3% low and 4% (32 cases, and 1 with no value); Young's modulus 14% low and 20% (32 cases); index 7% high and 11% (18 cases); dielectric constant κ 4% high and 24% (8 cases, and 2 with no value); Tauc gap 22% low and 29% (27 cases). Over amorphous materials of all sorts, they were 1% high and 2% for 50 bond lengths, and 1% high and 13% for 53 coordination numbers. Between like materials the Tauc gap did no better than predicting no change. There were too few cases to judge dielectric constant κ. No formation energy or thermal conductivity was compared.", "properties": {"density": {"bar": "met", "least_change_taken_as_resolved": "10%"}, "Young's modulus": {"bar": "missed, with an error in a change of 20%, against a bar of 13% and 44% for predicting no change", "least_change_taken_as_resolved": "22%"}, "refractive index": {"bar": "missed, with an error in a change of 11%, against a bar of 3.5% and 22% for predicting no change", "least_change_taken_as_resolved": "13%"}, "mean bond length": {"bar": "missed, with an error in a change of 2.7% among films, against a bar of 2% and 22% for predicting no change", "least_change_taken_as_resolved": "4%"}, "mean coordination number": {"bar": "missed, with an error in a change of 13% (15% among films), against a bar of 10% and 69% for predicting no change", "least_change_taken_as_resolved": "17%"}}, "failed": {"Tauc gap, between like materials": "an error in a change of 29%, against a bar of 9% and 24% for predicting no change"}}, "atoms_in_the_cell": {"Ge": 10, "Se": 54, "Si": 19, "Te": 17}, "density_g_per_cm3": 4.158, "youngs_modulus_gpa": 15.855, "mean_coordination": 2.58, "mean_bond_length_angstrom": 2.385, "formation_energy_ev_per_atom": -0.265, "static_dielectric_constant": 8.124, "refractive_index": 2.538, "tauc_gap_ev": 1.235, "bulk_modulus_gpa": 12.907, "shear_modulus_gpa": 6.12, "electronic_dielectric_constant": 6.269, "hse06_gap_between_levels_at_gamma_ev": 1.649, "failures": [], "structure_from_the_learned_potential": {"cubic_cell_side_angstrom": 14.574, "positions_angstrom": {"Ge": [[0.299, 2.867, 0.163], [13.481, 2.063, 8.683], [13.07, 11.935, 0.535], [10.294, 14.152, 1.495], [5.062, 14.322, 6.669], [10.509, 9.711, 13.713], [11.088, 3.626, 4.337], [0.701, 9.478, 2.628], [8.584, 7.399, 12.75], [2.365, 2.631, 3.277]], "Se": [[5.886, 0.771, 12.065], [7.549, 7.529, 5.701], [3.796, 12.992, 14.234], [1.55, 4.575, 1.902], [2.154, 2.928, 5.63], [13.744, 9.654, 0.8], [0.21, 13.338, 14.267], [10.529, 6.388, 11.789], [5.323, 11.779, 2.773], [1.94, 10.426, 12.292], [5.342, 11.746, 11.066], [2.87, 8.853, 1.842], [1.83, 3.562, 10.532], [5.309, 3.939, 10.409], [11.021, 9.101, 5.633], [0.522, 6.8, 10.303], [2.108, 14.268, 11.476], [4.653, 2.17, 2.869], [6.507, 6.403, 12.342], [7.552, 1.697, 0.521], [7.775, 1.645, 8.699], [2.586, 6.021, 7.508], [5.162, 5.22, 0.745], [9.978, 4.206, 0.399], [8.297, 9.768, 8.265], [4.181, 5.815, 4.213], [5.815, 12.244, 7.55], [13.791, 4.273, 7.878], [13.841, 12.382, 10.731], [1.396, 11.615, 3.411], [7.527, 4.439, 3.391], [12.352, 13.023, 2.463], [2.638, 6.259, 13.228], [3.135, 13.449, 5.555], [5.381, 7.538, 8.942], [8.635, 7.27, 0.592], [5.851, 4.041, 6.669], [4.106, 1.168, 8.373], [5.18, 9.699, 14.098], [11.218, 0.782, 14.146], [13.397, 3.434, 3.994], [13.874, 4.615, 13.177], [4.039, 9.675, 5.309], [13.2, 1.497, 10.976], [8.47, 5.916, 9.041], [8.748, 9.657, 12.121], [7.459, 12.598, 14.314], [9.322, 9.432, 1.214], [11.337, 11.887, 13.466], [2.666, 2.521, 13.832], [0.554, 0.439, 8.172], [9.939, 1.738, 3.256], [9.174, 2.747, 11.701], [8.672, 13.5, 11.044]], "Si": [[8.664, 3.107, 1.896], [7.839, 1.06, 10.93], [1.042, 5.234, 11.918], [5.49, 11.731, 0.511], [7.423, 7.675, 7.98], [3.067, 4.544, 0.107], [0.921, 12.484, 12.275], [8.817, 9.406, 6.081], [4.007, 11.198, 12.842], [3.675, 4.559, 6.08], [5.306, 4.345, 2.832], [6.46, 5.895, 10.119], [3.848, 11.553, 6.627], [5.749, 2.717, 8.533], [1.087, 5.018, 8.967], [9.487, 2.221, 13.902], [3.446, 10.528, 3.267], [0.126, 14.466, 10.336], [6.719, 13.206, 12.209]], "Te": [[12.144, 7.659, 13.312], [10.559, 6.083, 3.657], [0.536, 9.723, 7.293], [2.568, 10.95, 8.677], [10.2, 3.54, 6.759], [11.68, 7.555, 7.518], [8.892, 13.435, 6.048], [6.987, 0.577, 5.076], [14.44, 7.753, 4.4], [11.499, 11.763, 8.087], [13.712, 11.74, 6.239], [12.996, 6.363, 2.48], [11.452, 1.175, 7.293], [0.983, 0.574, 2.677], [11.987, 9.551, 9.503], [8.559, 11.239, 4.383], [13.735, 0.979, 4.764]]}}, "structure_relaxed_by_dft": {"cubic_cell_side_angstrom": 14.538, "positions_angstrom": {"Ge": [[0.264, 2.827, 0.183], [13.42, 2.071, 8.672], [13.05, 11.927, 0.596], [10.321, 14.186, 1.51], [5.037, 14.272, 6.615], [10.468, 9.757, 13.645], [11.078, 3.757, 4.27], [0.658, 9.465, 2.691], [8.567, 7.432, 12.658], [2.337, 2.572, 3.268]], "Se": [[5.871, 0.778, 12.069], [7.564, 7.489, 5.688], [3.83, 12.956, 14.261], [1.521, 4.518, 1.901], [2.164, 2.844, 5.618], [13.379, 9.612, 1.12], [0.264, 13.273, 14.269], [10.526, 6.428, 11.725], [5.424, 11.574, 2.797], [1.952, 10.371, 12.299], [5.327, 11.73, 11.055], [2.798, 8.815, 1.794], [1.803, 3.528, 10.522], [5.273, 3.931, 10.394], [11.09, 8.986, 5.674], [0.492, 6.768, 10.275], [2.11, 14.206, 11.423], [4.627, 2.089, 2.849], [6.494, 6.392, 12.325], [7.581, 1.659, 0.511], [7.737, 1.651, 8.666], [2.596, 5.994, 7.482], [5.15, 5.145, 0.741], [9.962, 4.206, 0.372], [8.316, 9.778, 8.204], [4.143, 5.742, 4.163], [5.795, 12.191, 7.481], [13.828, 4.232, 7.776], [13.787, 12.316, 10.732], [1.43, 11.61, 3.387], [7.516, 4.345, 3.402], [12.401, 13.141, 2.493], [2.667, 6.203, 13.179], [3.062, 13.409, 5.551], [5.371, 7.588, 8.946], [8.616, 7.272, 0.528], [5.832, 4.002, 6.65], [4.066, 1.14, 8.353], [5.217, 9.65, 14.064], [11.242, 0.814, 14.083], [13.409, 3.551, 4.086], [13.826, 4.634, 13.192], [3.996, 9.621, 5.286], [13.165, 1.481, 10.967], [8.436, 5.935, 9.054], [8.707, 9.702, 12.045], [7.485, 12.583, 14.3], [9.259, 9.452, 1.155], [11.3, 11.947, 13.497], [2.636, 2.455, 13.811], [0.45, 0.368, 8.118], [10.006, 1.749, 3.283], [9.139, 2.759, 11.643], [8.652, 13.469, 11.011]], "Si": [[8.693, 3.067, 1.892], [7.805, 1.066, 10.893], [1.02, 5.215, 11.901], [5.53, 11.675, 0.538], [7.411, 7.698, 7.961], [3.045, 4.489, 0.105], [0.924, 12.433, 12.253], [8.871, 9.364, 6.031], [4.01, 11.162, 12.847], [3.66, 4.51, 6.056], [5.296, 4.259, 2.821], [6.413, 5.901, 10.099], [3.804, 11.502, 6.601], [5.696, 2.696, 8.524], [1.096, 4.992, 8.941], [9.491, 2.226, 13.836], [3.441, 10.467, 3.223], [0.107, 14.399, 10.308], [6.711, 13.174, 12.201]], "Te": [[12.105, 7.724, 13.299], [10.518, 6.144, 3.426], [0.496, 9.678, 7.157], [2.504, 10.862, 8.628], [10.17, 3.715, 6.697], [11.571, 7.451, 7.609], [8.896, 13.417, 6.037], [7.001, 0.579, 5.063], [14.493, 7.617, 4.415], [11.465, 11.72, 8.021], [13.668, 11.74, 6.141], [13.042, 6.368, 2.407], [11.319, 1.306, 7.301], [0.835, 0.577, 2.685], [12.019, 9.576, 9.491], [8.741, 11.249, 4.335], [13.582, 1.074, 4.804]]}}, "run_times": ["melt and quench on a learned NEP in LAMMPS, and an anneal on PET-MAD-S 1.6, 6 runs (100 atoms): 1,132 to 1,513 s each on 4 vCPUs (AMD EPYC).", "r²SCAN+rVV10 relaxation in VASP, 6 runs (100 atoms): 387 to 2,107 s each on 16 vCPUs (AMD EPYC, Intel Xeon).", "r²SCAN response to a field in VASP, 4 runs (100 atoms): 1,671 to 3,280 s each on 16 vCPUs (AMD EPYC).", "r²SCAN+rVV10 force constants in VASP, 4 runs (100 atoms): 580 to 866 s each on 16 vCPUs (AMD EPYC, Intel Xeon).", "r²SCAN+rVV10 elastic constants in VASP, 5 runs (100 atoms): 778 to 1,526 s each on 16 vCPUs (AMD EPYC, Intel Xeon).", "HSE06 levels in VASP, 4 runs (100 atoms): 168 to 296 s each on 16 vCPUs (AMD EPYC).", "r²SCAN optical spectrum in VASP, 4 runs (100 atoms): 617 to 935 s each on 16 vCPUs (AMD EPYC).", "r²SCAN+rVV10 elastic constants in VASP, with no result: 1,474 s on 16 vCPUs (AMD EPYC)."]}